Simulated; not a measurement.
{"formula": "Ca4In3Si", "space_group": "Pmm2", "property": "electric field gradients and quadrupole couplings", "method": {"name": "r²SCAN", "program": "dft", "known_error": "In our tests on 74 crystals, 83 quadrupole couplings of various elements lay typically 10% from the measured ones, and within 25% four times in five, though small ones can be far off."}, "notes": ["The gradients are for atoms at rest. Vzz is the tensor's principal value of largest size. A coupling is the size of eQVzz/h, for the isotope's tabulated quadrupole moment Q (Stone, IAEA, INDC(NDS)-0833, 2021). A site's number counts its element's sites in the structure's order.", "Spin–orbit coupling is left out, which can move the gradients at and beside In. In our tests it moved some heavy elements' by next to nothing, and Bi's in Bi₂Se₃ by over half."], "caution": "Some of these results are doubtful; see the notes after them.", "values": {"sites": {"Ca1": {"Vzz_1e21_V_per_m2": -0.67, "asymmetry": 0.96, "isotope": "43Ca", "quadrupole_coupling_size_MHz": 0.663, "highest_NQR_line_MHz": 0.128}, "Ca2": {"Vzz_1e21_V_per_m2": 0.75, "asymmetry": 0.25, "isotope": "43Ca", "quadrupole_coupling_size_MHz": 0.74, "highest_NQR_line_MHz": 0.158}, "Ca3": {"Vzz_1e21_V_per_m2": 0.96, "asymmetry": 0.26, "isotope": "43Ca", "quadrupole_coupling_size_MHz": 0.951, "highest_NQR_line_MHz": 0.202}, "Ca4": {"Vzz_1e21_V_per_m2": 0.99, "asymmetry": 0.49, "isotope": "43Ca", "quadrupole_coupling_size_MHz": 0.975, "highest_NQR_line_MHz": 0.204}, "In1": {"Vzz_1e21_V_per_m2": 10.9, "asymmetry": 0.62, "Vzz_axis": "along b", "isotope": "115In", "quadrupole_coupling_size_MHz": 203, "highest_NQR_line_MHz": 32.8}, "In2": {"Vzz_1e21_V_per_m2": -4.11, "asymmetry": 0.29, "Vzz_axis": "along c", "isotope": "115In", "quadrupole_coupling_size_MHz": 76.7, "highest_NQR_line_MHz": 12.7}, "In3": {"Vzz_1e21_V_per_m2": 10.7, "asymmetry": 0.42, "Vzz_axis": "along b", "isotope": "115In", "quadrupole_coupling_size_MHz": 199, "highest_NQR_line_MHz": 32.7}, "Si": {"Vzz_1e21_V_per_m2": 2.32, "asymmetry": 0.83}}}, "structure": {"cell": {"a": 4.488, "b": 4.444, "c": 11.665}, "sites": [["Ca", "1a", 0, 0, 0], ["Ca", "1b", 0, 0.5, 0.4905], ["Ca", "1c", 0.5, 0, 0.2678], ["Ca", "1d", 0.5, 0.5, 0.7942], ["In", "1a", 0, 0, 0.7177], ["In", "1b", 0, 0.5, 0.2048], ["In", "1c", 0.5, 0, 0.5583], ["Si", "1d", 0.5, 0.5, 0.0644]], "relaxed_in": "r²SCAN", "starting_structure": "a guess, made by putting other elements into a known structure and scaling its cell"}, "ground_state": {"method": "r²SCAN", "program": "dft", "energy_above_hull_meV_per_atom": 57, "magnetic_order": "none"}, "notes_on_the_results": {"notes": ["By Löwdin's projections, In1's p orbital along the axis of Vzz holds 0.83 electrons, and the two across it 0.87 each on average; In2's p orbital along the axis of Vzz holds 0.89 electrons, and the two across it 0.81 each on average; In3's p orbital along the axis of Vzz holds 0.82 electrons, and the two across it 0.86 each on average. These counts move charge from anions to cations, so they compare only between sites with like neighbours, and to about 0.03 electron. In our tests an imbalance of under 0.2 electron followed the gradient poorly.", "At Ca1, Ca2, Ca3, Ca4 and Si, a coarser mesh of k-points may change the gradient by up to a quarter, or by 0.04 × 10²¹ V/m² where it is small.", "Where the asymmetry is near 1, Vzz's sign and axis say little."]}, "run_times": {"this_property": ["r²SCAN single point with electric field gradients, 2 runs (8 atoms): 16 s (840 k-points) and 32 s (1,690 k-points) on 16 vCPUs (AMD EPYC).", "r²SCAN single point (8 atoms, 384 k-points): 40 s on 4 vCPUs (AMD EPYC).", "Together these used 15 vCPU-minutes."]}}